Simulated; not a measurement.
{"formula": "KCu2H3Se2O10", "space_group": "C2/m", "property": "band gap and magnetic moments under pressure", "method": {"name": "r²SCAN, from cells of slightly less and more volume with the shape and atoms relaxed, at 0 K", "program": "dft", "known_error": "In our tests of r²SCAN on nine mostly stiff crystals without moments, the gap's dE/d ln V was on average 1.0 eV from the measured one and its dE/dP 7 meV per GPa, though a soft crystal's error per GPa can be many times that, and those tests say nothing of a magnet's slopes."}, "notes": ["The remaining notes are on the crystal's structure and ground state.", "r²SCAN can choose the wrong magnetic order, or give one to a crystal that really has none."], "caution": "Some of these results are doubtful; see the notes after them.", "structure": {"cell": {"a": 9.129, "b": 6.422, "c": 7.897, "beta": 117.76}, "sites": [["K", "2a", 0, 0, 0], ["Cu", "4f", 0.25, 0.25, 0.5], ["H", "2c", 0, 0, 0.5], ["H", "4i", 0.197, 0, 0.7066], ["Se", "4i", 0.4229, 0, 0.2119], ["O", "4i", 0.1508, 0, 0.5673], ["O", "4i", 0.3024, 0, 0.9829], ["O", "4i", 0.3134, 0, 0.329], ["O", "8j", 0.0412, 0.2876, 0.2709]], "relaxed_in": "r²SCAN", "starting_structure": "a calculated one from the Materials Cloud three-dimensional crystals database, as copied in the data set Massive Atomic Diversity"}, "values": {"gap_slope_with_pressure_meV_per_GPa": -14.4, "gap_slope_with_log_volume_eV": 0.74, "least_direct_gap_slope_with_log_volume_eV": 0.63, "log_moment_slope_with_log_volume": 0.0, "hydrostatic_bulk_modulus_GPa": 51.3}, "ground_state": {"method": "r²SCAN", "program": "dft", "energy_above_hull_meV_per_atom": 0, "band_gap_eV": 1.08, "magnetic_order": "ferromagnetic", "kind_of_order_is_decided_in_this_method": false}, "notes_on_the_results": {"notes": ["With 2% less and more volume (steps of 0.02 in ln V), and the shape and atoms relaxed, in the same magnetic order, the pressure changes by +1.12 and −0.93 GPa, which is a bulk modulus of 51.3 GPa. Each 1% of volume changes a by 0.20%, b by 0.35% and c by 0.45%, and the angles too.", "The r²SCAN gap changes by −14 meV when squeezed and by +16 meV when stretched, so dE/d ln V is 0.74 eV and dE/dP is −14.4 meV per GPa.", "The least direct gap changes by −12 meV when squeezed and by +13 meV when stretched, so its dE/d ln V is 0.63 eV and its dE/dP is −12.3 meV per GPa.", "The integral of the spin density's size, which is 0.12 μB per atom, changes by 0.00% when squeezed and by −0.01% when stretched, so d ln m/d ln V is 0.00. The net moment doesn't change.", "A slope of under 1 eV in the volume is within the method's error, so even its sign is unsure.", "The remaining notes are on the crystal's structure and ground state.", "The magnetic order is undecided, since the lowest states are too close to rank with confidence.", "Without a U, the gap in r²SCAN of a compound with moments on an open d shell can be several times too narrow."]}, "run_times": {"this_property": ["r²SCAN relaxation in a fixed cell, 9 runs (18 atoms, 192 k-points, spin-polarised): from 27 s (1 step) to 90 s (4 steps) on 16 vCPUs (Intel Xeon), summing to 8.5 min.", "r²SCAN single point with band energies, 3 runs (18 atoms, 192 k-points, spin-polarised): from 19 s (bands at 49 k-points) to 58 s (bands at 64 k-points) on 16 vCPUs (Intel Xeon), summing to 1.8 min.", "Together these used 2.8 vCPU-hours."]}}